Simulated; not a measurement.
{"formula": "Tl2(HF2)2F", "space_group": "P-1", "property": "effective masses", "method": {"name": "r²SCAN without spin–orbit coupling or phonons, as the bare bands' conductivity masses, averaged over each edge's carriers at 300 K", "program": "The DFT code and BoltzTraP2 26.3.1", "known_error": "We have no test on bands as narrow as its holes', whose masses depend strongly on the functional, and whose real carriers often hop as small polarons, while in our tests the electrons' masses of 12 semiconductors were 8% off HSE06's."}, "notes": ["A carrier's mass is the harmonic mean over directions.", "The distance to the next band is the least at one k-point, among the states within 0.1 eV of the edge.", "Spin–orbit coupling on its heavy atoms can change the masses markedly.", "Coordinates of k are in the reciprocal axes of the conventional cell.", "The remaining notes are on the crystal's structure and ground state.", "The gap of a halide in r²SCAN is typically 25 to 35% too narrow, by our tests."], "values": {"electron_mass_mₑ": 2.2, "electron_masses_by_direction_mₑ": {"at 18° from the normal to the ab plane": 1.2, "at 21° from b": 2.3, "at 13° from a": 12}, "electron_density_of_states_mass_mₑ": 3.5, "effective_density_of_conduction_states_at_300_K_per_cm3": 1.7e+20, "conduction_bottom_at": "zone-boundary point k = (0, 0.5, 0.5)", "distance_to_the_next_conduction_band_eV": 2.51, "hole_mass_mₑ": 5.0, "hole_masses_by_direction_mₑ": {"at 24° from [011]": 2.7, "at 23° from a": 7.5, "at 19° from [11−1]": 11}, "hole_density_of_states_mass_mₑ": 9.6, "effective_density_of_valence_states_at_300_K_per_cm3": 7.5e+20, "valence_top_at": "zone-boundary point k = (0, 0.5, 0)", "distance_to_the_next_valence_band_eV": 0.0}, "structure": {"cell": {"a": 5.94, "b": 6.793, "c": 7.503, "alpha": 82.69, "beta": 68.26, "gamma": 85.98}, "sites": [["Tl", "2i", 0.1332, 0.5647, 0.2151], ["Tl", "2i", 0.3789, 0.8749, 0.6541], ["H", "1a", 0, 0, 0], ["H", "1b", 0, 0, 0.5], ["H", "1d", 0.5, 0, 0], ["H", "1h", 0.5, 0.5, 0.5], ["F", "2i", 0.0713, 0.8424, 0.5235], ["F", "2i", 0.0808, 0.0777, 0.8479], ["F", "2i", 0.1952, 0.6353, 0.8422], ["F", "2i", 0.3627, 0.3933, 0.4971], ["F", "2i", 0.4831, 0.1258, 0.0918]], "relaxed_in": "r²SCAN", "starting_structure": "a calculated one from the Alexandria database"}, "ground_state": {"method": "r²SCAN", "program": "dft", "energy_above_hull_meV_per_atom": 45, "magnetic_order": "none"}, "run_times": {"this_property": ["r²SCAN single point with band energies, 5 runs (18 atoms, 36 k-points): from 7 s (bands at 106 k-points) to 17 s (bands at 263 k-points) on 16 vCPUs, summing to 53 s.", "BoltzTraP2, band interpolation and Boltzmann transport (18 atoms, 4 bands, 629 irreducible k-points): 8 s on 4 vCPUs (Intel Xeon).", "Together these used 15 vCPU-minutes."]}}